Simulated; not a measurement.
{"formula": "Be4B", "space_group": "P4/nmm", "property": "relaxed structure and ground state", "method": {"name": "SCAN", "program": "VASP 6.6.1", "in_general": "The crystal is relaxed with density functional theory in VASP, a plane-wave PAW code, using SCAN, a meta-GGA functional, with spin. DFT starts from a learned potential's guess (PET-MAD or PET-OMat) where that lies near the starting structure, and from the starting structure too where the guess goes far. A few collinear magnetic orders are tried wherever a moment survives, and the relaxation keeps the starting symmetry unless such an order lowers it. All this is at 0 K, for perfectly ordered crystals, without zero-point energy, spin–orbit coupling, a Hubbard U or long-range dispersion forces. VASP gives the energies, forces and stresses, and our own optimiser moves the atoms and the cell, with the stress corrected for the finite cutoff."}, "structure": {"origin_choice": 2, "cell": {"a": 3.342, "c": 7.009}, "sites": [["Be", "2a", 0.75, 0.25, 0], ["Be", "2c", 0.25, 0.25, 0.4804], ["Be", "4f", 0.75, 0.25, 0.3035], ["B", "2c", 0.25, 0.25, 0.1696]], "relaxed_in": "SCAN", "starting_structure": "a measured one from the Crystallography Open Database", "before_relaxation": {"space_group": "P4/nmm", "origin_choice": 2, "cell": {"a": 3.369, "c": 7.05}, "sites": [["Be", "2a", 0.75, 0.25, 0], ["Be", "2c", 0.25, 0.25, 0.481], ["Be", "4f", 0.75, 0.25, 0.304], ["B", "2c", 0.25, 0.25, 0.169]]}}, "values": {"volume_Å3_per_atom": 7.83, "density_g_per_cm3": 1.99, "formation_energy_eV_per_atom": -0.008, "band_gap_eV": 0.0, "magnetic_order": "none"}, "measured": ["Measured at an unlisted temperature: a = 3.369 Å and c = 7.050 Å (Becher and Schäfer, Zeitschrift für anorganische und allgemeine Chemie, 1962; COD 1511458). The relaxed volume is 2.2% smaller. In the measured cell, the relaxed fractional coordinates put every atom within 0.01 Å of its measured place."], "notes_on_the_results": {"notes": ["Relaxed Be₄B: space group P4/nmm, 10 atoms in the primitive cell, 7.83 Å³ per atom, 1.99 g/cm³", "Neighbours: Be1 has 4 B at 2.05 Å and 6 Be (2 at 2.13 and 4 at 2.36 Å) [BeB₄ tetrahedron]. Be2 has 12 Be (4 at 2.08, 4 at 2.26 and 4 at 2.38 Å) and 1 B at 2.18 Å. Be3 has 2 B at 1.92 Å and 9 Be at 2.08 to 2.36 Å. B has 9 Be (4 at 1.92, 4 at 2.05 and 1 at 2.18 Å).", "Formation energy: −0.008 eV per atom, from hcp Be (space group P6_3/mmc) and α-rhombohedral B (space group R-3m).", "Magnetism: no moments survive from a start with parallel spins.", "Band gap (SCAN): none, so it is a metal. The density of states at the Fermi level, averaged over about 0.1 eV, is 0.09 per eV per atom."]}, "run_times": {"this_calculation": ["VASP, SCAN single point, 2 runs (10 atoms): 31 s (576 k-points) and 50 s (64 k-points, spin-polarised, light settings) on 4 vCPUs (AMD EPYC).", "The learned potential PET-OMat, finite-difference Hessian to precondition DFT's relaxation, 2 runs (10 atoms): 8 s each on 4 vCPUs (Intel Xeon).", "VASP, SCAN relaxation, 2 runs (10 atoms, 3 steps): 52 s (294 k-points) and 70 s (576 k-points) on 4 vCPUs (AMD EPYC).", "VASP, SCAN single point with band energies (10 atoms, 576 k-points, bands at 148 k-points): 72 s on 4 vCPUs (AMD EPYC).", "Together these used 19 vCPU-minutes."]}}